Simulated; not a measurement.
{"formula": "C24H26N6O4", "space_group": "P-1", "property": "electric field gradients and quadrupole couplings", "method": {"name": "r²SCAN+rVV10", "program": "dft", "known_error": "In our tests on 74 crystals, 83 quadrupole couplings of various elements lay typically 10% from the measured ones, and within 25% four times in five, though small ones can be far off."}, "notes": ["The gradients are for atoms at rest. Vzz is the tensor's principal value of largest size. A coupling is the size of eQVzz/h, for the isotope's tabulated quadrupole moment Q (Stone, IAEA, INDC(NDS)-0833, 2021). A site's number counts its element's sites in the structure's order.", "Our tests had no ²H, and no ¹⁴N in a molecule. Where water or a CH₃, NH₃ or NH₄ group turns, a measured coupling is an average, and can be far smaller.", "The remaining notes are on the crystal's structure and ground state.", "In a crystal of molecules, the gap in r²SCAN+rVV10 was typically 35 to 45% narrower than by G₀W₀ in our tests."], "caution": "Some of these results are doubtful; see the notes after them.", "structure": {"cell": {"a": 5.432, "b": 6.7, "c": 14.856, "alpha": 79.11, "beta": 83.94, "gamma": 76.66}, "sites": [["C", "2i", 0.0325, 0.1186, 0.2851], ["C", "2i", 0.0478, 0.9073, 0.3182], ["C", "2i", 0.1087, 0.704, 0.0396], ["C", "2i", 0.1143, 0.9331, 0.0249], ["C", "2i", 0.1167, 0.4573, 0.4759], ["C", "2i", 0.109, 0.1917, 0.7171], ["C", "2i", 0.1456, 0.7782, 0.7773], ["C", "2i", 0.2246, 0.8005, 0.3922], ["C", "2i", 0.284, 0.0762, 0.7792], ["C", "2i", 0.3145, 0.5622, 0.0959], ["C", "2i", 0.4398, 0.2446, 0.4259], ["C", "2i", 0.46, 0.4398, 0.3823], ["H", "2i", 0.0733, 0.3216, 0.9257], ["H", "2i", 0.0957, 0.3575, 0.6958], ["H", "2i", 0.1208, 0.9808, 0.091], ["H", "2i", 0.1165, 0.6498, 0.9743], ["H", "2i", 0.1568, 0.2016, 0.3081], ["H", "2i", 0.1556, 0.8665, 0.4542], ["H", "2i", 0.1675, 0.6132, 0.8042], ["H", "2i", 0.2897, 0.9585, 0.9855], ["H", "2i", 0.4131, 0.8316, 0.3724], ["H", "2i", 0.4117, 0.1485, 0.8072], ["H", "2i", 0.4061, 0.5047, 0.6693], ["H", "2i", 0.4819, 0.2728, 0.1281], ["H", "2i", 0.4316, 0.9022, 0.5804], ["O", "2i", 0.345, 0.3654, 0.0863], ["O", "2i", 0.4377, 0.6191, 0.1468], ["N", "2i", 0.2263, 0.2561, 0.484], ["N", "2i", 0.2556, 0.5757, 0.4146], ["N", "2i", 0.3053, 0.8717, 0.8073]], "relaxed_in": "r²SCAN+rVV10", "starting_structure": "a measured one from the Crystallography Open Database"}, "values": {"sites": {"C1": {"Vzz_1e21_V_per_m2": 2.66, "asymmetry": 0.11}, "C2": {"Vzz_1e21_V_per_m2": 3.63, "asymmetry": 0.33}, "C3": {"Vzz_1e21_V_per_m2": 0.65, "asymmetry": 0.73}, "C4": {"Vzz_1e21_V_per_m2": -0.64, "asymmetry": 0.82}, "C5": {"Vzz_1e21_V_per_m2": -1.46, "asymmetry": 0.92}, "C6": {"Vzz_1e21_V_per_m2": 2.53, "asymmetry": 0.19}, "C7": {"Vzz_1e21_V_per_m2": 3.2, "asymmetry": 0.65}, "C8": {"Vzz_1e21_V_per_m2": 3.48, "asymmetry": 0.39}, "C9": {"Vzz_1e21_V_per_m2": 3.32, "asymmetry": 0.73}, "C10": {"Vzz_1e21_V_per_m2": 4.07, "asymmetry": 0.8}, "C11": {"Vzz_1e21_V_per_m2": -1.82, "asymmetry": 0.36}, "C12": {"Vzz_1e21_V_per_m2": -2.43, "asymmetry": 0.42}, "H1": {"Vzz_1e21_V_per_m2": 2.66, "asymmetry": 0.04, "isotope": "2H", "quadrupole_coupling_size_MHz": 0.184, "highest_NQR_line_MHz": 0.14}, "H2": {"Vzz_1e21_V_per_m2": 2.91, "asymmetry": 0.07, "isotope": "2H", "quadrupole_coupling_size_MHz": 0.201, "highest_NQR_line_MHz": 0.155}, "H3": {"Vzz_1e21_V_per_m2": 2.76, "asymmetry": 0.02, "isotope": "2H", "quadrupole_coupling_size_MHz": 0.191, "highest_NQR_line_MHz": 0.144}, "H4": {"Vzz_1e21_V_per_m2": 2.77, "asymmetry": 0.04, "isotope": "2H", "quadrupole_coupling_size_MHz": 0.192, "highest_NQR_line_MHz": 0.146}, "H5": {"Vzz_1e21_V_per_m2": 2.82, "asymmetry": 0.08, "isotope": "2H", "quadrupole_coupling_size_MHz": 0.195, "highest_NQR_line_MHz": 0.15}, "H6": {"Vzz_1e21_V_per_m2": 2.65, "asymmetry": 0.09, "isotope": "2H", "quadrupole_coupling_size_MHz": 0.183, "highest_NQR_line_MHz": 0.142}, "H7": {"Vzz_1e21_V_per_m2": 2.77, "asymmetry": 0.07, "isotope": "2H", "quadrupole_coupling_size_MHz": 0.191, "highest_NQR_line_MHz": 0.147}, "H8": {"Vzz_1e21_V_per_m2": 2.72, "asymmetry": 0.03, "isotope": "2H", "quadrupole_coupling_size_MHz": 0.188, "highest_NQR_line_MHz": 0.142}, "H9": {"Vzz_1e21_V_per_m2": 2.67, "asymmetry": 0.1, "isotope": "2H", "quadrupole_coupling_size_MHz": 0.184, "highest_NQR_line_MHz": 0.143}, "H10": {"Vzz_1e21_V_per_m2": 2.57, "asymmetry": 0.07, "isotope": "2H", "quadrupole_coupling_size_MHz": 0.178, "highest_NQR_line_MHz": 0.137}, "H11": {"Vzz_1e21_V_per_m2": 3.05, "asymmetry": 0.11, "isotope": "2H", "quadrupole_coupling_size_MHz": 0.211, "highest_NQR_line_MHz": 0.164}, "H12": {"Vzz_1e21_V_per_m2": 1.8, "asymmetry": 0.18, "isotope": "2H", "quadrupole_coupling_size_MHz": 0.124, "highest_NQR_line_MHz": 0.099}, "H13": {"Vzz_1e21_V_per_m2": 2.86, "asymmetry": 0.08, "isotope": "2H", "quadrupole_coupling_size_MHz": 0.198, "highest_NQR_line_MHz": 0.152}, "O1": {"Vzz_1e21_V_per_m2": 12.0, "asymmetry": 0.1, "isotope": "17O", "quadrupole_coupling_size_MHz": 7.43, "highest_NQR_line_MHz": 2.22}, "O2": {"Vzz_1e21_V_per_m2": -14.7, "asymmetry": 0.12, "isotope": "17O", "quadrupole_coupling_size_MHz": 9.08, "highest_NQR_line_MHz": 2.72}, "N1": {"Vzz_1e21_V_per_m2": -7.9, "asymmetry": 0.13, "Vzz_axis": "at 54° to its shortest bond (to C)", "isotope": "14N", "quadrupole_coupling_size_MHz": 3.9, "highest_NQR_line_MHz": 3.05}, "N2": {"Vzz_1e21_V_per_m2": -5.71, "asymmetry": 0.18, "Vzz_axis": "at 87° to its shortest bond (to C)", "isotope": "14N", "quadrupole_coupling_size_MHz": 2.82, "highest_NQR_line_MHz": 2.25}, "N3": {"Vzz_1e21_V_per_m2": -8.13, "asymmetry": 0.21, "Vzz_axis": "at 59° to its shortest bond (to C)", "isotope": "14N", "quadrupole_coupling_size_MHz": 4.02, "highest_NQR_line_MHz": 3.23}}}, "ground_state": {"method": "r²SCAN+rVV10", "program": "dft", "energy_above_hull_meV_per_atom": 181, "magnetic_order": "none"}, "notes_on_the_results": {"notes": ["By Löwdin's projections, N1's p orbital along the axis of Vzz holds 1.58 electrons, and the two across it 1.18 each on average; N2's p orbital along the axis of Vzz holds 1.48 electrons, and the two across it 1.19 each on average; N3's p orbital along the axis of Vzz holds 1.54 electrons, and the two across it 1.18 each on average. These counts move charge from anions to cations, so they compare only between sites with like neighbours, and to about 0.03 electron. In our tests such counts followed large changes of a gradient, but not always those of about 10%.", "Where the asymmetry is near 1, Vzz's sign and axis say little.", "The remaining notes are on the crystal's structure and ground state.", "Its volume ends 6% smaller than in the measured structure from which it began. The calculation leaves out thermal and zero-point expansion."]}, "run_times": {"this_property": ["r²SCAN+rVV10 single point with electric field gradients (60 atoms, 80 k-points): 22 s on 16 vCPUs (AMD EPYC).", "r²SCAN+rVV10 single point (60 atoms, 80 k-points): 31 s on 16 vCPUs (AMD EPYC).", "Together these used 14 vCPU-minutes."]}}